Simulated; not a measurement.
{"formula": "KZnBe3F9", "space_group": "P-6c2", "property": "surface energy and band edges", "of": {"face": "(1 0 -1 1)", "terminations": ["F, with BeF2 (out of Be2F3) at 0.15 Å and Zn at 0.78 Å beneath it as cut", "BeF (out of Be2F3), with F at 0.43 Å, K at 0.97 Å, 3 F at 1.12 Å, F at 1.23 Å, Be at 1.66 Å, Zn at 1.78 Å, Be2F3 at 2.43 Å and F at 2.56 Å beneath it as cut"]}, "method": {"name": "r²SCAN on a slab", "program": "dft"}, "notes": ["The cut isn't flat, but goes round some atoms.", "The cut breaks 10.9 K–F (2.71 to 3.44 Å), 4.1 Zn–F (2.02 Å) and 2.7 Be–F (1.53 Å) bonds per nm², for the two new faces together.", "The slab's two sides differ, so its energy and stress are their means, and any pair of numbers is in the order of the terminations.", "The slab is bare and stoichiometric. A learned potential (PET-OMat) chose its cut.", "The remaining notes are on the crystal's structure and ground state.", "The gap of a halide in r²SCAN is typically 25 to 35% too narrow, by our tests."], "caution": "Some of these results are doubtful; see the notes after them.", "structure": {"cell": {"a": 6.566, "c": 9.635}, "sites": [["K", "2a", 0, 0, 0], ["Zn", "2c", "1/3", "2/3", 0], ["Be", "6k", 0.4475, 0.0555, 0.25], ["F", "6k", 0.4237, 0.2833, 0.25], ["F", "12l", 0.0822, 0.4094, 0.1182]], "relaxed_in": "r²SCAN", "starting_structure": "a measured one from the Crystallography Open Database", "slab": {"atoms": 140, "thickness_A": 24.5, "surface_cell": {"a": 6.57, "b": 11.66, "gamma": 73.6}}}, "values": {"mean_surface_energy_J_per_m2": null, "ionisation_energy_eV": null, "electron_affinity_eV": null}, "ground_state": {"method": "r²SCAN", "program": "dft", "energy_above_hull_meV_per_atom": 0, "magnetic_order": "none"}, "notes_on_the_results": {"notes": ["As cut, the slab has an electric field inside, from a polar cut or from charge that passes between its sides, and it wasn't relaxed. Another termination of this face needn't have one. Such a field tilts a slab's levels, and makes its energy depend on its thickness. So its figures are unreliable, and none is given as a value."], "on_the_method": {"known_error": "None applies, since it gives no value."}}, "run_times": {"this_property": ["The learned potential PET-OMat, first guess at the structure, which DFT may not use (28 atoms): 14 s on 4 vCPUs (AMD EPYC).", "The learned potential PET-OMat, screening and relaxations of candidate slabs, 7 runs: from 96 s (at most 128 atoms, 1 face) to 8.6 min (at most 128 atoms, 9 faces) on 16 vCPUs, summing to 31 min.", "r²SCAN single point, 21 runs: from 25 s (56 atoms, 24 k-points) to 33 min (168 atoms, 25 k-points, cell with vacuum) on 16 vCPUs, summing to 83 min.", "r²SCAN single point, 5 runs (28 atoms): from 34 s (48 k-points) to 49 s (56 k-points) on 4 vCPUs (Intel Xeon), summing to 3.5 min.", "r²SCAN relaxation in a fixed cell, 5 runs (cell with vacuum): from 60 s (112 atoms, 4 k-points, 6 steps) to 2.7 min (168 atoms, 4 k-points, 8 steps) on 16 vCPUs, summing to 9.1 min.", "r²SCAN single point with band energies, 2 runs (168 atoms, 6 k-points, bands at 12 k-points, cell with vacuum): 4.2 to 6.0 min each on 16 vCPUs (Intel Xeon).", "r²SCAN single point with band energies, 2 runs (28 atoms, bands at 1 k-point): 12 s (18 k-points) and 16 s (48 k-points) on 4 vCPUs (Intel Xeon).", "HSE06 single point with band energies (28 atoms, 18 k-points, bands at 1 k-point): 26 s on 16 vCPUs (Intel Xeon).", "HSE06 single point, 2 runs (112 atoms, 4 k-points, cell with vacuum): 3.6 to 5.3 min each on 16 vCPUs (Intel Xeon).", "Together these used 38 vCPU-hours.", "These runs were for 9 cuts of its faces together."]}}